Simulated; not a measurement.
{"formula": "Sr3Mg7Au4", "space_group": "C2/m", "property": "electric field gradients and quadrupole couplings", "method": {"name": "r²SCAN", "program": "dft", "known_error": "These runs use's own PAW data, which differ from the ground state's."}, "notes": ["The gradients are for atoms at rest. Vzz is the tensor's principal value of largest size. A coupling is the size of eQVzz/h, for the isotope's tabulated quadrupole moment Q (Stone, IAEA, INDC(NDS)-0833, 2021). A site's number counts its element's sites in the structure's order.", "Spin–orbit coupling is left out, which can move the gradients at and beside Au. In our tests it moved some heavy elements' by next to nothing, and Bi's in Bi₂Se₃ by over half."], "caution": "Some of these results are doubtful; see the notes after them.", "values": {"sites": {"Sr1": {"Vzz_1e21_V_per_m2": -2.12, "asymmetry": 0.84, "isotope": "87Sr", "quadrupole_coupling_size_MHz": 15.6, "highest_NQR_line_MHz": 2.45}, "Sr2": {"Vzz_1e21_V_per_m2": 5.75, "asymmetry": 0.45, "isotope": "87Sr", "quadrupole_coupling_size_MHz": 42.4, "highest_NQR_line_MHz": 6.95}, "Mg1": {"Vzz_1e21_V_per_m2": -1.48, "asymmetry": 0.27, "isotope": "25Mg", "quadrupole_coupling_size_MHz": 7.13, "highest_NQR_line_MHz": 2.11}, "Mg2": {"Vzz_1e21_V_per_m2": 1.01, "asymmetry": 0.39, "isotope": "25Mg", "quadrupole_coupling_size_MHz": 4.87, "highest_NQR_line_MHz": 1.42}, "Mg3": {"Vzz_1e21_V_per_m2": -0.74, "asymmetry": 0.29, "isotope": "25Mg", "quadrupole_coupling_size_MHz": 3.57, "highest_NQR_line_MHz": 1.05}, "Mg4": {"Vzz_1e21_V_per_m2": -1.04, "asymmetry": 0.8, "isotope": "25Mg", "quadrupole_coupling_size_MHz": 5.01, "highest_NQR_line_MHz": 1.37}, "Au1": {"Vzz_1e21_V_per_m2": 19.5, "asymmetry": 0.15, "Vzz_axis": "at 80° to its shortest bond (to Mg)", "isotope": "197Au", "quadrupole_coupling_size_MHz": 258, "highest_NQR_line_MHz": 130}, "Au2": {"Vzz_1e21_V_per_m2": -12.9, "asymmetry": 0.22, "Vzz_axis": "towards a neighbouring Mg", "isotope": "197Au", "quadrupole_coupling_size_MHz": 171, "highest_NQR_line_MHz": 86.0}}}, "structure": {"cell": {"a": 17.163, "b": 4.523, "c": 10.673, "beta": 124.2}, "sites": [["Sr", "2a", 0, 0, 0], ["Sr", "4i", 0.3073, 0, 0.2939], ["Mg", "2c", 0, 0, 0.5], ["Mg", "4i", 0.1664, 0, 0.4282], ["Mg", "4i", 0.3192, 0, 0.9823], ["Mg", "4i", 0.49, 0, 0.7065], ["Au", "4i", 0.1131, 0, 0.8272], ["Au", "4i", 0.3366, 0, 0.7273]], "relaxed_in": "r²SCAN", "starting_structure": "a calculated one from the Alexandria database"}, "ground_state": {"method": "r²SCAN", "program": "dft", "energy_above_hull_meV_per_atom": 29, "magnetic_order": "none"}, "notes_on_the_results": {"notes": ["By Löwdin's projections in the DFT code, Au1's d orbitals hold 9.78 electrons, and dxy + dx²−y² − (dxz + dyz)/2 − dz² is 0.00, with z along the axis of Vzz; Au2's d orbitals hold 9.77 electrons, and dxy + dx²−y² − (dxz + dyz)/2 − dz² is 0.00, with z along the axis of Vzz. These counts move charge from anions to cations, so they compare only between sites with like neighbours, and to about 0.03 electron. A positive imbalance makes Vzz more positive, but uneven p orbitals, which aren't counted, often outweigh it.", "The gradient at Au1 and Au2 is less sure than the known error says. Those of linear gold(I) were 11 to 38% too small, and those of square-planar gold(III) up to 1.9 mm/s off, most of all where the measured one is near zero.", "At Sr1, Sr2, Mg1, Mg2, Mg3 and Mg4, a coarser mesh of k-points may change the gradient by up to a quarter, or by 0.04 × 10²¹ V/m² where it is small.", "Where the asymmetry is near 1, Vzz's sign and axis say little."]}, "run_times": {"this_property": ["r²SCAN single point with electric field gradients (14 atoms, 576 k-points): 30 s on 16 vCPUs (Intel Xeon).", "r²SCAN single point with electric field gradients on a coarser k-mesh as a check (14 atoms, 288 k-points): 2.1 min on 4 vCPUs (Intel Xeon).", "r²SCAN single point (14 atoms, 288 k-points): 22 s on 16 vCPUs (AMD EPYC).", "Together these used 22 vCPU-minutes."]}}